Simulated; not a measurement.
{"material": "amorphous Al₀.₆Y₀.₄O₁.₅ on Si", "family": "amorphous insulators on silicon, germanium and other cubic channels", "design": {"channel": "Si", "host": "Al", "guest": "Y", "share": 0.4, "nitrogen": 0}, "what": "one cell of amorphous Al₀.₆Y₀.₄O₁.₅", "formula": "Al26Y18O66", "method": "Quenched from the melt with the learned potential PET-MAD, which also gave the vibrations, and relaxed with its cell in r²SCAN (our DFT code). The gap with vibrations is from one snapshot, so its difference from the gap at rest is noisy. A gap is at Γ. It passes over one filled level for every 20 anions, and up to as many empty ones that are spread over fewer than ten atoms. The optical permittivity is from r²SCAN in VASP.", "check_against_measurements": {"summary": "This method failed its check, against internal photoemission from one group on 12 channels and photoemission from seven groups on silicon. Between channels, a change in the insulator's conduction edge over the channel's valence edge was 0.68 eV off (root mean square), where 0.5 was allowed and predicting no change gives 0.70. A change of insulator was 0.69 eV off for electrons, against 0.64, and 0.87 for holes, against 0.92. Without silica, both were about twice as far off as predicting no change. Against internal photoemission, the conduction edges of insulators other than silica lay 0.5 eV too low on silicon, on average, and 0.5 eV too high on germanium. Barriers for holes were 0.7 eV too high on average, and Al₂O₃'s and HfO₂'s on silicon 0.9 to 2.3 eV too high. Nine of the alloy channels weren't compared, SiGe among them. The channel's gap, which the barrier for electrons subtracts, is unchecked, as are the density, the permittivity and the bonds.", "properties": {}}, "caveats": ["By our own rule, a cell is partly crystallised if its cations' strongest Bragg peak is over half a perfect crystal's. Glassy ones have 0.15 to 0.4 of it, and some lie between.", "The hybrid's gaps of these glasses can miss those of real films by about 2 eV either way. Silica's is 9.9 eV against a measured 8.9 (Afanas'ev and Stesmans, 2000)."], "quench_ps": 13.8, "partly_crystallised": false, "density_g_cm3": 3.849, "optical_permittivity_zz": 3.148, "gap_ev": {"r2scan": 4.544, "hse06": 5.571, "dielectric_dependent_pbe0": 6.959, "dielectric_dependent_pbe0_with_vibrations": 6.753}, "cations": {"Al": {"anions_around": 4.192, "median_bond_angstrom": 1.774}, "Y": {"anions_around": 6.667, "median_bond_angstrom": 2.31}}, "largest_force_left_ev_angstrom": 0.052, "structure_from_learned_potential": {"lattice_angstrom": [[11.322, 0.0, 0.0], [0.0, 11.322, 0.0], [0.0, 0.0, 11.322]], "sites_fractional": [["O", 0.9784, 0.0614, 0.0006], ["Y", 0.8639, 0.869, 0.2368], ["O", 0.294, 0.2288, 0.3282], ["O", 0.9004, 0.1911, 0.4131], ["O", 0.8849, 0.0606, 0.2286], ["Y", 0.1687, 0.1386, 0.9549], ["Y", 0.3563, 0.9032, 0.9483], ["Y", 0.9999, 0.6441, 0.7754], ["Al", 0.6238, 0.005, 0.4219], ["O", 0.5425, 0.9224, 0.0383], ["Al", 0.6235, 0.5303, 0.8973], ["O", 0.3384, 0.7243, 0.0085], ["O", 0.7465, 0.0136, 0.9055], ["O", 0.2917, 0.0649, 0.8214], ["O", 0.692, 0.9012, 0.3303], ["O", 0.9552, 0.4271, 0.3472], ["Al", 0.2532, 0.3337, 0.7859], ["O", 0.9872, 0.6449, 0.4269], ["Y", 0.8142, 0.3803, 0.7161], ["O", 0.2316, 0.9912, 0.3617], ["Al", 0.2437, 0.4903, 0.586], ["Al", 0.2675, 0.6774, 0.3193], ["Al", 0.2302, 0.918, 0.2227], ["O", 0.9099, 0.831, 0.0473], ["O", 0.3364, 0.807, 0.2595], ["O", 0.5738, 0.1785, 0.9793], ["O", 0.1574, 0.5898, 0.2458], ["Al", 0.6726, 0.2644, 0.8999], ["O", 0.4012, 0.2814, 0.825], ["O", 0.4715, 0.5478, 0.9274], ["Y", 0.5054, 0.8984, 0.6529], ["Al", 0.8778, 0.0925, 0.8809], ["O", 0.6309, 0.7776, 0.7431], ["O", 0.7417, 0.3438, 0.3193], ["O", 0.3384, 0.493, 0.1228], ["Y", 0.5424, 0.8481, 0.2188], ["O", 0.2042, 0.7649, 0.4347], ["Al", 0.6756, 0.6551, 0.6617], ["O", 0.645, 0.3967, 0.9684], ["O", 0.2462, 0.4411, 0.8951], ["Al", 0.3383, 0.8837, 0.4387], ["O", 0.4399, 0.7808, 0.5077], ["O", 0.3874, 0.5927, 0.3707], ["O", 0.1199, 0.6461, 0.9199], ["Y", 0.3143, 0.1394, 0.4989], ["Al", 0.925, 0.3697, 0.9705], ["Al", 0.2603, 0.157, 0.1967], ["Al", 0.5979, 0.0324, 0.9471], ["O", 0.1224, 0.1059, 0.5633], ["O", 0.6643, 0.5248, 0.7474], ["O", 0.6542, 0.1433, 0.3468], ["Y", 0.7914, 0.5848, 0.4352], ["O", 0.3183, 0.9595, 0.5782], ["Al", 0.7997, 0.1848, 0.2917], ["Al", 0.9027, 0.3332, 0.4694], ["O", 0.1611, 0.5742, 0.6842], ["O", 0.0483, 0.8096, 0.6338], ["O", 0.9655, 0.3027, 0.6113], ["Y", 0.754, 0.8107, 0.9397], ["O", 0.2837, 0.3451, 0.6324], ["O", 0.7714, 0.5596, 0.2377], ["O", 0.1315, 0.2372, 0.7885], ["O", 0.5357, 0.6497, 0.1628], ["Al", 0.4229, 0.6118, 0.0659], ["Al", 0.0419, 0.1835, 0.6717], ["O", 0.3924, 0.545, 0.6164], ["O", 0.5006, 0.3422, 0.4468], ["O", 0.6715, 0.9675, 0.5665], ["O", 0.7087, 0.6252, 0.9798], ["O", 0.2908, 0.2403, 0.0703], ["Y", 0.0417, 0.0597, 0.3793], ["O", 0.4695, 0.98, 0.3936], ["Al", 0.0723, 0.5309, 0.3646], ["Y", 0.1859, 0.9282, 0.7132], ["O", 0.5076, 0.3306, 0.209], ["O", 0.6122, 0.6118, 0.5228], ["Y", 0.2972, 0.6278, 0.8252], ["O", 0.7968, 0.4278, 0.5341], ["O", 0.8843, 0.8012, 0.8056], ["O", 0.1512, 0.9268, 0.9268], ["Y", 0.4994, 0.3543, 0.6392], ["Y", 0.3594, 0.4104, 0.307], ["O", 0.947, 0.0741, 0.7421], ["O", 0.0424, 0.2796, 0.0178], ["Al", 0.6885, 0.6359, 0.1335], ["O", 0.104, 0.1432, 0.2049], ["Al", 0.8504, 0.4191, 0.2166], ["O", 0.2962, 0.0167, 0.123], ["O", 0.1891, 0.4705, 0.4442], ["O", 0.8324, 0.2478, 0.9005], ["O", 0.0857, 0.8894, 0.181], ["O", 0.9267, 0.4663, 0.8455], ["Al", 0.5942, 0.2926, 0.3312], ["Al", 0.055, 0.7747, 0.4819], ["Y", 0.1395, 0.5099, 0.0501], ["Al", 0.0396, 0.9049, 0.0301], ["O", 0.4546, 0.1591, 0.6292], ["Al", 0.4598, 0.6305, 0.5028], ["O", 0.3333, 0.8146, 0.7738], ["Y", 0.4428, 0.3453, 0.0207], ["O", 0.6515, 0.2785, 0.7469], ["O", 0.8171, 0.6879, 0.6031], ["O", 0.7156, 0.7864, 0.144], ["Y", 0.846, 0.8811, 0.6384], ["Al", 0.9728, 0.1677, 0.1246], ["O", 0.8552, 0.2653, 0.16], ["O", 0.9589, 0.8884, 0.4267], ["Al", 0.4234, 0.1334, 0.7779], ["O", 0.9383, 0.4699, 0.0918], ["O", 0.509, 0.0096, 0.8219]]}, "structure_after_r2scan": {"lattice_angstrom": [[11.05, -0.039, -0.063], [-0.039, 11.753, 0.205], [-0.063, 0.205, 11.158]], "sites_fractional": [["O", 0.97, 0.0538, 0.0047], ["Y", 0.8554, 0.8757, 0.2484], ["O", 0.3019, 0.2292, 0.3275], ["O", 0.9104, 0.1907, 0.4166], ["O", 0.8805, 0.0633, 0.2357], ["Y", 0.1686, 0.1277, 0.9609], ["Y", 0.3493, 0.8885, 0.954], ["Y", 0.9883, 0.6442, 0.7599], ["Al", 0.6149, 0.0148, 0.4166], ["O", 0.5593, 0.906, 0.041], ["Al", 0.6437, 0.5326, 0.9057], ["O", 0.3298, 0.7048, 0.0015], ["O", 0.7457, 0.0104, 0.8947], ["O", 0.2838, 0.0551, 0.8259], ["O", 0.6746, 0.9329, 0.3056], ["O", 0.9716, 0.4212, 0.3389], ["Al", 0.2457, 0.3376, 0.7952], ["O", 0.9894, 0.6468, 0.4166], ["Y", 0.8178, 0.3873, 0.7104], ["O", 0.2281, 0.9858, 0.3614], ["Al", 0.239, 0.4976, 0.5842], ["Al", 0.2691, 0.6856, 0.3087], ["Al", 0.2218, 0.9238, 0.2193], ["O", 0.8779, 0.8376, 0.0572], ["O", 0.3321, 0.813, 0.2399], ["O", 0.5821, 0.1739, 0.9804], ["O", 0.1565, 0.6023, 0.2372], ["Al", 0.6766, 0.2669, 0.8999], ["O", 0.3922, 0.2732, 0.8337], ["O", 0.4849, 0.5442, 0.9232], ["Y", 0.5006, 0.9037, 0.6539], ["Al", 0.8775, 0.092, 0.8759], ["O", 0.6266, 0.7772, 0.7379], ["O", 0.7591, 0.3321, 0.3451], ["O", 0.3428, 0.4877, 0.1217], ["Y", 0.5421, 0.8261, 0.2286], ["O", 0.2069, 0.7665, 0.4274], ["Al", 0.6808, 0.6622, 0.6575], ["O", 0.661, 0.3956, 0.9683], ["O", 0.2443, 0.4506, 0.8914], ["Al", 0.3286, 0.8833, 0.4472], ["O", 0.4443, 0.7857, 0.4999], ["O", 0.3934, 0.6034, 0.3608], ["O", 0.1139, 0.6555, 0.9009], ["Y", 0.3206, 0.1251, 0.4936], ["Al", 0.9398, 0.3605, 0.963], ["Al", 0.2634, 0.1592, 0.1976], ["Al", 0.6004, 0.0303, 0.9532], ["O", 0.1259, 0.1066, 0.5647], ["O", 0.6963, 0.5444, 0.7576], ["O", 0.6476, 0.152, 0.3529], ["Y", 0.7871, 0.5999, 0.4185], ["O", 0.3074, 0.9501, 0.586], ["Al", 0.8003, 0.1826, 0.2994], ["Al", 0.893, 0.3355, 0.4598], ["O", 0.1501, 0.5822, 0.6695], ["O", 0.0513, 0.8064, 0.6298], ["O", 0.9547, 0.2939, 0.6092], ["Y", 0.7401, 0.8124, 0.9182], ["O", 0.278, 0.362, 0.6425], ["O", 0.7676, 0.5193, 0.2291], ["O", 0.1299, 0.2356, 0.7912], ["O", 0.5399, 0.6518, 0.1504], ["Al", 0.4274, 0.6023, 0.0569], ["Al", 0.043, 0.1834, 0.6695], ["O", 0.388, 0.5567, 0.6165], ["O", 0.5049, 0.3519, 0.4511], ["O", 0.6732, 0.9671, 0.5584], ["O", 0.7187, 0.6348, 0.9923], ["O", 0.2946, 0.2386, 0.0677], ["Y", 0.0398, 0.0603, 0.384], ["O", 0.4569, 0.9931, 0.4168], ["Al", 0.074, 0.5346, 0.3574], ["Y", 0.1698, 0.9297, 0.7224], ["O", 0.5178, 0.3402, 0.2129], ["O", 0.6121, 0.6149, 0.523], ["Y", 0.2955, 0.6318, 0.8092], ["O", 0.8176, 0.4511, 0.53], ["O", 0.8836, 0.8044, 0.8006], ["O", 0.1413, 0.9162, 0.9348], ["Y", 0.4855, 0.3523, 0.6436], ["Y", 0.3628, 0.4142, 0.3109], ["O", 0.9583, 0.0669, 0.7433], ["O", 0.0396, 0.2579, 0.0165], ["Al", 0.697, 0.6254, 0.1486], ["O", 0.1047, 0.1367, 0.2079], ["Al", 0.8666, 0.4064, 0.2115], ["O", 0.2919, 0.022, 0.1198], ["O", 0.1977, 0.4776, 0.4366], ["O", 0.8366, 0.2422, 0.8907], ["O", 0.0732, 0.8888, 0.1827], ["O", 0.9404, 0.4587, 0.8396], ["Al", 0.6016, 0.2996, 0.3406], ["Al", 0.0547, 0.7709, 0.478], ["Y", 0.1442, 0.5332, 0.0429], ["Al", 0.0184, 0.9027, 0.0319], ["O", 0.4457, 0.1627, 0.6359], ["Al", 0.4582, 0.6384, 0.5], ["O", 0.332, 0.8166, 0.7783], ["Y", 0.4469, 0.345, 0.0245], ["O", 0.6451, 0.2962, 0.7468], ["O", 0.8188, 0.7034, 0.5899], ["O", 0.728, 0.7301, 0.255], ["Y", 0.8484, 0.8848, 0.6257], ["Al", 0.9672, 0.1607, 0.1261], ["O", 0.8517, 0.2613, 0.1626], ["O", 0.9552, 0.8874, 0.4299], ["Al", 0.4142, 0.1309, 0.7863], ["O", 0.9577, 0.4554, 0.0846], ["O", 0.5038, 0.009, 0.8289]]}, "run_times": ["r²SCAN and HSE06 on the channel's crystal in our DFT code (8 atoms): 26 s on 16 vCPUs (Intel Xeon).", "melt, quench and vibrations of the glass with PET-MAD, 6 runs (110 atoms): 780 to 2,327 s each on 4 vCPUs (AMD EPYC, Intel Xeon).", "r²SCAN relaxation of the glass in our DFT code, 6 runs (110 atoms): 88 to 298 s each on 16 vCPUs (AMD EPYC, Intel Xeon).", "levels of the glass in our DFT code, once with HSE06 and twice with dielectric-dependent PBE0, 6 runs (110 atoms): 151 to 569 s each on 16 vCPUs (AMD EPYC).", "melt and quench of the insulator on the channel with PET-MAD, 10 runs (229 atoms): 846 to 1,497 s each on 16 vCPUs (AMD EPYC, Intel Xeon).", "r²SCAN relaxation of the stack in our DFT code, 10 runs (229 atoms): 102 to 532 s each on 16 vCPUs (AMD EPYC, Intel Xeon)."]}